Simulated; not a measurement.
{"formula": "RbBaUS4", "space_group": "I4mm", "property": "relaxed structure and formation energy", "method": {"name": "r²SCAN+rVV10", "program": "dft", "known_error": "On compounds of Pa to Cm in our tests, with or without rVV10, it missed over 50 measured formation enthalpies by 0.07 to 0.08 eV per atom and 147 volumes by 2.2% on average. Its competing phases and elements may have used any of our builds. Put on one zero, their energies agreed within 0.13 meV per atom in nine of ten, but about one magnetic run in fifty ended in another state."}, "notes": ["A learned potential took the relaxation's first steps, and DFT finished it. No distortion of lower symmetry was looked for, except any that an order of spins or orbitals brings, so the crystal may be unstable against one.", "The values with spin–orbit coupling rest on a further run, with no atom moved and the spins started along c. All the others leave it out. With Pa to Cm we haven't tested the coupling's effect on the formation energy against measurement, and it can differ much between functionals and between programs.", "The hull is built from a list of measured and predicted phases of these elements, in the same method. Most of those were relaxed by a learned potential and then loosely by DFT, which in a few left the potential's cell as it was.", "In our tests the cohesive energies of Th to Cm missed by up to 1 eV per atom.", "A label such as S1 counts that element's sites, in the structure's order.", "The formation energy is relative to bcc Rb, bcc Ba, α-U and orthorhombic S₈.", "Our list of phases has no other structure of this formula, so none was compared.", "A partly filled 5f shell has several states in r²SCAN, and a calculation can end in one that is up to 0.1 eV per atom above the lowest, with another gap and another ranking of the magnetic orders.", "The moments on uranium are the spins alone, without the orbital moment, which opposes the spin and is usually as large or larger. The real moments on uranium, and their order, may be quite different, or they may vanish.", "Uranium has no stable isotope, so this crystal is radioactive.", "Its gap is called direct or indirect in the zone of the magnetic cell, which is twice as large as the crystal's primitive cell and folds its bands. r²SCAN puts the filled 5f levels of uranium too high and the empty ones too low, so the real gap may be much wider than r²SCAN's.", "With spin–orbit coupling a gap in r²SCAN+rVV10 is usually too narrow, so it needn't be nearer the real one than the gap without.", "r²SCAN+rVV10 can choose the wrong magnetic order, or give one to a crystal that really has none."], "caution": "Some of these results are doubtful; see the notes after them.", "values": {"formation_energy_eV_per_atom": -1.875, "energy_above_hull_meV_per_atom": 5, "cohesive_energy_eV_per_atom": 4.93, "band_gap_eV": 1.14, "gap_is_direct": false, "least_direct_gap_eV": 1.15, "density_g_per_cm3": 4.57, "volume_Å3_per_atom": 30.55, "magnetic_order": "antiferromagnetic", "kind_of_order_is_decided_in_this_method": false, "net_moment_μB_per_formula_unit": 0.0, "formation_energy_with_spin_orbit_eV_per_atom": -1.888, "band_gap_with_spin_orbit_eV": 0.77, "dimensions_of_bonding": 3, "is_polar": true, "nearest_neighbours_Å": {"U–S": 2.53, "Ba–S": 3.13, "Rb–S": 3.17}, "neighbours": {"Rb": "9 S (1 at 3.17, 4 at 3.51 and 4 at 3.68 Å)", "Ba": "9 S (1 at 3.13, 4 at 3.37 and 4 at 3.68 Å)", "U": "6 S (1 at 2.53, 1 at 2.56 and 4 at 2.60 Å) [US₆ octahedron, angles 87 to 93°]", "S1": "1 U at 2.53 Å, 1 Ba at 3.13 Å and 4 Rb at 3.68 Å", "S2": "1 U at 2.56 Å, 1 Rb at 3.17 Å and 4 Ba at 3.68 Å", "S3": "2 U at 2.60 Å (173° apart), 2 Ba at 3.37 Å and 2 Rb at 3.51 Å"}, "lowest_mixture_of_other_formulas": [{"formula": "Rb3Ba2US6", "space_group": "C2/m", "share_of_atoms": 0.381, "formation_energy_eV_per_atom": -1.914, "structure_is_from": "Alexandria"}, {"formula": "Rb2BaU2S7", "space_group": "I4/mmm", "share_of_atoms": 0.286, "formation_energy_eV_per_atom": -1.778, "structure_is_from": "Alexandria"}, {"formula": "BaU2S5", "space_group": "P2_1/c", "share_of_atoms": 0.191, "formation_energy_eV_per_atom": -2.038, "structure_is_from": "the Materials Project"}, {"formula": "Ba2US6", "space_group": "P4_2/nmc", "share_of_atoms": 0.143, "formation_energy_eV_per_atom": -1.781, "structure_is_from": "the Materials Project"}], "energy_above_that_mixture_meV_per_atom": 5}, "structure": {"cell": {"a": 5.184, "c": 15.912}, "sites": [["Rb", "2a", 0, 0, 0], ["Ba", "2a", 0, 0, 0.284], ["U", "2a", 0, 0, 0.6396], ["S", "2a", 0, 0, 0.4807], ["S", "2a", 0, 0, 0.8008], ["S", "4b", 0, 0.5, 0.1491]], "relaxed_in": "r²SCAN+rVV10", "before_relaxation": {"source": "a calculated one from the Alexandria database", "space_group": "I4mm", "cell": {"a": 5.231, "c": 16.056}, "sites": [["Rb", "2a", 0, 0, 0], ["Ba", "2a", 0, 0, 0.2835], ["U", "2a", 0, 0, 0.6408], ["S", "2a", 0, 0, 0.483], ["S", "2a", 0, 0, 0.8005], ["S", "4b", 0, 0.5, 0.1503]]}}, "notes_on_the_results": {"notes": ["Through its 9 S, Ba shares faces with 4 Ba and 4 U, and corners with 4 Ba and 1 U. Through its 6 S, U shares faces with 4 Ba, and corners with 1 Ba and 4 U (U–S–U 173°). That count leaves out Rb.", "The relaxed crystal is itself among the listed phases, one from Alexandria.", "Its orders lie further apart than couplings of spins could put them, mostly by their fillings of the 5f orbitals, so the order is in doubt."]}, "run_times": {"relaxation_and_ground_state": ["The learned potential PET-OMat, first guess at the structure, which DFT may not use (7 atoms): 8 s on 4 vCPUs (AMD EPYC).", "r²SCAN+rVV10 single point, 6 runs (7 atoms): from 11 s (243 k-points, light settings) to 27 s (256 k-points, spin-polarised) on 4 vCPUs (Intel Xeon), summing to 1.7 min.", "r²SCAN+rVV10 single point, 6 runs (spin-polarised): from 12 s (7 atoms, 400 k-points) to 45 s (14 atoms, 200 k-points) on 16 vCPUs (Intel Xeon), summing to 2.2 min.", "r²SCAN+rVV10 relaxation, 6 runs (spin-polarised): from 45 s (7 atoms, 200 k-points, 2 steps) to 5.0 min (14 atoms, 200 k-points, 5 steps) on 16 vCPUs (Intel Xeon), summing to 11 min.", "r²SCAN+rVV10 single point (7 atoms, 75 k-points, spin-polarised): 43 s on 4 vCPUs (Intel Xeon).", "r²SCAN+rVV10 single point with band energies, 5 runs (14 atoms, spin-polarised): from 13 s (3×3×3 k-mesh, bands at 11 k-points) to 65 s (200 k-points, bands at 18 k-points) on 16 vCPUs, summing to 3.2 min.", "r²SCAN+rVV10+SOC single point with band energies, 2 runs (14 atoms, 3×3×3 k-mesh): 26 s (bands at 11 k-points) and 39 s (with a search for the band edges over many further k-points) on 16 vCPUs (Intel Xeon).", "Together these used 4.8 vCPU-hours."]}}